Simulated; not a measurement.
{"formula": "RhIrB", "space_group": "Fdd2", "property": "electric field gradients and quadrupole couplings", "method": {"name": "r²SCAN", "program": "dft", "known_error": "These runs use the DFT code's usual PAW data, as the ground state did."}, "notes": ["The gradients are for atoms at rest. Vzz is the tensor's principal value of largest size. A coupling is the size of eQVzz/h, for the isotope's tabulated quadrupole moment Q (Stone, IAEA, INDC(NDS)-0833, 2021).", "Spin–orbit coupling is left out, which can move the gradients at and beside Ir. In our tests it moved some heavy elements' by next to nothing, and Bi's in Bi₂Se₃ by over half.", "The gradients are those of the magnetic state, whose order, uneven filling of the orbitals or slight distortion can give a site a gradient or an asymmetry that the structure's symmetry forbids. Where it makes a site's atoms differ, the largest is given. An NQR line leaves out the hyperfine field of that order, which would split it."], "caution": "Some of these results are doubtful; see the notes after them.", "values": {"sites": {"Rh": {"Vzz_1e21_V_per_m2": 5.31, "asymmetry": 0.72}, "Ir": {"Vzz_1e21_V_per_m2": 11.5, "asymmetry": 0.62, "Vzz_axis": "at 54° to its shortest bond (to B)", "isotope": "191Ir", "quadrupole_coupling_size_MHz": 227, "highest_NQR_line_MHz": 121}, "B": {"Vzz_1e21_V_per_m2": -0.58, "asymmetry": 0.75, "isotope": "11B", "quadrupole_coupling_size_MHz": 0.572, "highest_NQR_line_MHz": 0.312}}}, "structure": {"cell": {"a": 8.614, "b": 10.149, "c": 6.602}, "sites": [["Rh", "16b", 0.072, 0.1144, 0], ["Ir", "16b", 0.0182, 0.1316, 0.4243], ["B", "16b", 0.0503, 0.2285, 0.7033]], "relaxed_in": "r²SCAN", "starting_structure": "a calculated one from the Alexandria database"}, "ground_state": {"method": "r²SCAN", "program": "dft", "energy_above_hull_meV_per_atom": 39, "magnetic_order": "ferromagnetic", "kind_of_order_is_decided_in_this_method": false}, "notes_on_the_results": {"notes": ["By Löwdin's projections in the DFT code, Ir's d orbitals hold 7.80 electrons, and dxy + dx²−y² − (dxz + dyz)/2 − dz² is −0.05, with z along the axis of Vzz. These counts move charge from anions to cations, so they compare only between sites with like neighbours, and to about 0.03 electron. A positive imbalance makes Vzz more positive, but uneven p orbitals, which aren't counted, often outweigh it.", "The gradient at Ir is less sure than the known error says.", "At Rh and B, a coarser mesh of k-points may change the gradient by up to a quarter, or by 0.04 × 10²¹ V/m² where it is small.", "The remaining notes are on the crystal's structure and ground state.", "Another structure of this formula, one from Alexandria in space group Pnma, lies 25 meV per atom below the crystal.", "The magnetic order is undecided, since the lowest states are too close to rank with confidence. DFT often gives a metal weak moments that the real one lacks, so this one's may not be real.", "Spin–orbit coupling takes the ground state's largest spin moment from 0.24 to 0.08 μB."]}, "run_times": {"this_property": ["r²SCAN single point with electric field gradients (12 atoms, 1,536 k-points, spin-polarised): 2.3 min on 16 vCPUs (Intel Xeon).", "r²SCAN single point with electric field gradients on a coarser k-mesh as a check (12 atoms, 9×9×9 k-mesh, spin-polarised): 2.6 min on 4 vCPUs (Intel Xeon).", "r²SCAN single point (12 atoms, 9×9×9 k-mesh, spin-polarised): 3.4 min on 16 vCPUs (Intel Xeon).", "Together these used 1.7 vCPU-hours."]}}